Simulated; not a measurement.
{"formula": "Ca2MgPd2", "space_group": "Immm", "property": "shifts of the vibrations at Γ with pressure", "method": {"name": "harmonic modes at Γ, from force constants by perturbation theory in r²SCAN, in cells with 2% less and more volume, with the shape and atoms relaxed", "program": "The DFT code, with our own scripts for the modes and their slopes", "known_error": "In our only test on a metal, Sb, the slope was nearly twice the measured one, while in 14 insulators without moments, half of 62 measured slopes, all under 10 cm⁻¹ per GPa, were met within 0.4."}, "notes": ["A Grüneisen parameter is −d ln ν/d ln V, and a slope is that times the frequency over the bulk modulus, both at zero pressure and 0 K.", "In our tests, two codes' Grüneisen parameters differed by up to 0.15 for lines above 170 cm⁻¹, and mostly by up to 0.4 for those from 90 to 150, and none under 90 was compared. For a line near 90 cm⁻¹ that pressure softens fast, they were −5.9 and −4.4.", "In our tests on 20 non-magnetic metals in r²SCAN, 1.5 times the k-points along each axis changed the highest line's Grüneisen parameter by 3% or less in 18, and by 10 and 14% in the other two.", "The k-points can move a metal's low modes far: in our tests a denser mesh raised one by half in one metal, and made a large imaginary one real in another."], "caution": "Some of these results are doubtful; see the notes after them.", "values": {"highest_mode_slope_cm-1_per_GPa": 7.9, "highest_mode_gruneisen_parameter": 1.66, "least_gruneisen_parameter_of_modes_from_50_cm-1": 1.0, "modes": [{"frequency_cm-1": 95, "symmetry": "B3g", "allowed_in": "Raman", "gruneisen_parameter": 1.0, "slope_cm-1_per_GPa": 1.6, "kinetic_energy_and_motion": "Pd 100%"}, {"frequency_cm-1": 113, "symmetry": "B1g", "allowed_in": "Raman", "gruneisen_parameter": 1.5, "slope_cm-1_per_GPa": 2.9, "kinetic_energy_and_motion": "Pd 100%"}, {"frequency_cm-1": 120, "symmetry": "B1u", "allowed_in": "infrared", "gruneisen_parameter": 1.7, "slope_cm-1_per_GPa": 3.6, "kinetic_energy_and_motion": "Ca 39%, Pd 32%, Mg 29%"}, {"frequency_cm-1": 122, "symmetry": "B2u", "allowed_in": "infrared", "gruneisen_parameter": 1.6, "slope_cm-1_per_GPa": 3.3, "kinetic_energy_and_motion": "Ca 67%, Pd 31%"}, {"frequency_cm-1": 124, "symmetry": "Ag", "allowed_in": "Raman", "gruneisen_parameter": 2.4, "slope_cm-1_per_GPa": 5.0, "kinetic_energy_and_motion": "Pd 92%"}, {"frequency_cm-1": 138, "symmetry": "B3u", "allowed_in": "infrared", "gruneisen_parameter": 1.6, "slope_cm-1_per_GPa": 3.9, "kinetic_energy_and_motion": "Ca 73%, Pd 27%"}, {"frequency_cm-1": 165, "symmetry": "B2g", "allowed_in": "Raman", "gruneisen_parameter": 1.2, "slope_cm-1_per_GPa": 3.5, "kinetic_energy_and_motion": "Ca 100%"}, {"frequency_cm-1": 182, "symmetry": "B3g", "allowed_in": "Raman", "gruneisen_parameter": 1.25, "slope_cm-1_per_GPa": 3.9, "kinetic_energy_and_motion": "Ca 100%"}, {"frequency_cm-1": 198, "symmetry": "Ag", "allowed_in": "Raman", "gruneisen_parameter": 1.98, "slope_cm-1_per_GPa": 6.8, "kinetic_energy_and_motion": "Ca 92%"}, {"frequency_cm-1": 203, "symmetry": "B1u", "allowed_in": "infrared", "gruneisen_parameter": 1.38, "slope_cm-1_per_GPa": 4.8, "kinetic_energy_and_motion": "Mg 64%, Ca 35%"}, {"frequency_cm-1": 253, "symmetry": "B2u", "allowed_in": "infrared", "gruneisen_parameter": 1.31, "slope_cm-1_per_GPa": 5.7, "kinetic_energy_and_motion": "Mg 90%"}, {"frequency_cm-1": 278, "symmetry": "B3u", "allowed_in": "infrared", "gruneisen_parameter": 1.66, "slope_cm-1_per_GPa": 7.9, "kinetic_energy_and_motion": "Mg 92%"}], "bulk_modulus_GPa": 58, "percent_change_of_axes_for_1_percent_of_volume": {"a": 0.23, "b": 0.3, "c": 0.46}}, "structure": {"cell": {"a": 4.31, "b": 5.911, "c": 8.889}, "sites": [["Ca", "4i", 0, 0, 0.3003], ["Mg", "2b", 0, 0.5, 0.5], ["Pd", "4g", 0, 0.2654, 0]], "relaxed_in": "r²SCAN", "starting_structure": "a calculated one from the Materials Project"}, "ground_state": {"method": "r²SCAN", "program": "dft", "energy_above_hull_meV_per_atom": 0, "magnetic_order": "none"}, "notes_on_the_results": {"notes": ["If it's really a metal, free electrons largely hide the infrared lines.", "A separate calculation of its harmonic spectrum, by frozen waves, found no imaginary mode at its own wavevectors."]}, "run_times": {"this_property": ["r²SCAN relaxation in a fixed cell, 6 runs (5 atoms, 864 k-points): from 8 s (1 step) to 13 s (3 steps) on 16 vCPUs (AMD EPYC), summing to 62 s.", "r²SCAN DFPT Γ-point phonons with their ground state, 3 runs (5 atoms, 864 k-points): 3.9 to 4.3 min each on 16 vCPUs (AMD EPYC), summing to 12 min.", "Together these used 3.6 vCPU-hours."]}}